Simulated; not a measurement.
{"formula": "MnSbO", "space_group": "P4/nmm", "property": "altermagnetism and spin splitting", "method": {"name": "r²SCAN+rVV10", "program": "dft", "known_error": "Its classing of a given order agreed with a second analysis for all 137 antiferromagnets in our tests, so it is as sure as the calculated order and structure."}, "notes": ["These values belong to the calculated collinear order, which may well not be the real one, and another order would have others.", "In the calculated order, spins are opposed in all of the Mn–Mn pairs at 2.90 Å and in none at 3.97 Å. The real crystal's pattern can be another.", "The values leave out spin–orbit coupling.", "The remaining notes are on the crystal's structure and ground state.", "Without a U, r²SCAN+rVV10 can turn an insulating oxide or halide with moments into a metal.", "r²SCAN+rVV10 can give a metal moments that are too large, or that the real one lacks, and can choose the wrong order.", "r²SCAN's large moments on Mn made several metals' volumes over 5% too large in our tests."], "caution": "The crystal's structure or ground state is in some doubt; see the notes after the results.", "structure": {"origin_choice": 2, "cell": {"a": 3.969, "c": 7.384}, "sites": [["Mn", "2c", 0.25, 0.25, 0.0497], ["Sb", "2c", 0.25, 0.25, 0.4343], ["O", "2a", 0.75, 0.25, 0]], "relaxed_in": "r²SCAN+rVV10", "starting_structure": "a calculated one, made by putting other elements into a structure from the Materials Project or the Crystallography Open Database and relaxing it with the learned potential PET-OMat"}, "values": {"is_altermagnet": false, "largest_spin_moment_within_a_sphere_μB": 3.71, "best_other_order_less_best_altermagnet_meV_per_magnetic_atom": -159}, "ground_state": {"method": "r²SCAN+rVV10", "program": "dft", "energy_above_hull_meV_per_atom": 142, "magnetic_order": "antiferromagnetic"}, "notes_on_the_results": {"notes": ["It isn't an altermagnet, since a translation takes one spin's atoms to the other's, which makes the two spins' bands the same at every k-point. Of the orders that were searched, the best altermagnet lies 159 meV per Mn higher. That compares the best order of each sort on the structure and k-points of the search's rougher runs, and so leaves out what each gains by relaxing.", "The remaining notes are on the crystal's structure and ground state.", "The crystal's relaxation moved far from the starting structure.", "The crystal's relaxation began in space group Pmn2_1 with 6 atoms in the primitive cell, and ended within 0.03 Å of the higher symmetry of space group P4/nmm.", "The crystal's strongest bonds, judged by their lengths, formed layers before its relaxation, and now form a three-dimensional network."]}}